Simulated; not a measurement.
{"reaction": "RuCpEt(CO)2 + HF → RuCpF(CO)2 + C2H6", "what": "Exchange of Et in dicarbonyl(cyclopentadienyl)(ethyl)ruthenium with HF, in the gas", "ligands": {"Cp": "cyclopentadienyl", "Et": "ethyl", "CO": "carbonyl"}, "about": "Each species is calculated as one uncharged molecule in vacuum, in its lowest form found, whatever its form in a real solid, liquid or vapour. Molecules are chosen to fill series, and some have never been made.", "series": ["Exchange of Et in RuCpEt(CO)2 with a co-reactant, in the gas"], "method": {"program": "The DFT code, in Gaussian basis sets, with all electrons and scalar relativity (X2C).", "structures": "Shapes, conformers and spins were searched with the learned potential OrbMol-v2. The lowest few of each spin were then relaxed in PBE0-D3(BJ), which also gave the harmonic vibrations. That used x2c-TZVPPall on C and H, and the energies' basis on other atoms.", "energies": "Single points on those structures, each with a search for lower electronic states, in x2c-TZVPPall (quadruple zeta from K on) with added diffuse functions, and with no counterpoise correction. Open shells are unrestricted, and so is a singlet where that lowers it. Each species has the spin that is lowest in ωB97M-V, which is the main method. ωB97M(2) is a double hybrid. Its second-order term can fail badly for a partly filled d shell, above all in the first row.", "CCSD(T)": "On restricted Hartree–Fock orbitals, in x2c-TZVPPall, plus MP2's change on going to x2c-QZVPPall with added diffuse functions. Hf to Hg instead have cc-pwCVTZ-PP and cc-pwCVQZ-PP, with core potentials. The valence is correlated, with any shells just under it, and the rest is frozen. It isn't extrapolated to a complete basis.", "thermal_terms": "An ideal gas at 1 bar, of rigid rotors with PBE0-D3(BJ)'s unscaled harmonic vibrations. The entropy of modes under about 100 cm⁻¹ is damped by Grimme's formula. Only one conformer counts, so entropies and free energies of floppy molecules are rough. All the methods share these terms, and the spin–orbit shift.", "charges_and_bond_orders": "Intrinsic charges and spin populations come from the DFT code's own form of intrinsic atomic orbitals, and bond orders are Wiberg–Mayer indices in similar orbitals.", "spin_orbit_coupling": "Its shift is that of self-consistent two-component PBE0, in a triple-zeta basis with spin–orbit core potentials on heavy atoms. A light degenerate radical has its first-order lowering instead, and a free F, Cl or Br atom has its hydride's shift plus that lowering (an atom's from the DFT code's built-in PBE atom)."}, "check_against_measurements": "This reaction counts as unchecked, as the check had too few cases like it. On 30 measured exchange enthalpies (nearly all the mean, per ligand, of replacing all of a centre's halides, methyls or hydrides with HF or water), ωB97M-V is off by a mean of 5 kJ/mol (11%), and passes the marks that were set beforehand.", "check_of_the_search": "Of 139 random reactions that were searched again, with 2.5 times the effort and other random starts, 0 of 263 species and 2 of 32 saddles came out over 4 kJ/mol lower. The largest fall in a barrier was 41 kJ/mol (13%). The reaction enthalpies moved by a mean of 0.1 kJ/mol (0.04%). That leaves out 1 whose repeat hadn't ended.", "products_less_reactants": {"enthalpy_at_298_K_kJ_per_mol": {"ωB97M-V": -16.4, "PBE0-D3(BJ)": -6.5, "r²SCAN-D4": -20.2, "ωB97M(2)": -5.2, "CCSD(T)": 5.2}, "agreement": "The 5 values disagree on its sign. They span 25 kJ/mol, or 154% of ωB97M-V's.", "its_parts_kJ_per_mol": {"ωB97M-V electronic energy": -18.1, "spin–orbit shift": -0.1, "PBE0-D3(BJ) zero-point energy": 4.1, "heating to 298 K": -2.3}, "PBE0-D3(BJ)_entropy_at_298_K_J_per_mol_K": 14, "ωB97M-V_Gibbs_energy_at_1_bar_kJ_per_mol": {"298 K": -20, "500 K": -23, "700 K": -26}, "D3(BJ)_dispersion's_part_of_PBE0's_value_kJ_per_mol": 13.2}, "barrier": {"path": "One step, in the reactant's spin, in which one molecule of the co-reactant binds to the centre, and passes a hydrogen to the leaving ligand's donor atom. No other mechanism was searched, and one may be faster. Any complex of the two reactants isn't calculated here. Where a Lewis acid meets a base such as NH3 or H2O, the barrier from their complex can be higher by 100 kJ/mol or more.", "no_result": "In 48 tries the learned potential OrbMol-v2 found no saddle point that joins these reactants and products. That doesn't show that there is none."}, "species": [{"species": "RuCpEt(CO)2", "name": "dicarbonyl(cyclopentadienyl)(ethyl)ruthenium", "formula": "C9H10O2Ru", "spin": "singlet", "spins_tried": ["singlet", "triplet", "quintet"], "starts_relaxed": {"by the learned potential": 46, "by DFT, until clearly higher": 8}, "in_PBE0-D3(BJ)": {"bonds_to_the_centre": [{"ligand": "Cp", "count": 1, "binds": "by 5 of its 5 possible donor atoms", "distances_Å": {"Ru–C": [2.265, 2.267, 2.27, 2.273, 2.274]}, "sum_of_those_bonds'_orders": 1.09, "ligand's_intrinsic_charge_e": -0.31}, {"ligand": "Et", "count": 1, "distances_Å": {"Ru–C": 2.145}, "bond_order": 0.7, "relaxed_force_constant_N_per_m": 186, "ligand's_intrinsic_charge_e": -0.2}, {"ligand": "CO", "count": 2, "distances_Å": {"Ru–C": 1.85}, "bond_order": 1.09, "relaxed_force_constant_N_per_m": 352, "ligand's_intrinsic_charge_e": -0.07}], "angles_degrees": {"C–Ru–C": [87, 90], "C–Ru–Cp": [120, 130]}, "centre's_charge_e": {"intrinsic": 0.64, "Bader": 0.78}, "dipole_moment_D": 3.17, "highest_filled_level_eV": -6.56, "orbital_gap_eV": 5.87, "zero_point_energy_kJ_per_mol": 440.9, "entropy_at_298_K_J_per_mol_K": 464, "strongest_harmonic_infrared_bands_[cm⁻¹,km/mol]": [[601, 57], [824, 68], [2063, 937], [2117, 788], [3019, 50]], "atoms_Å": "Ru 0.000 0.000 0.000; C 1.289 1.782 0.540; C 2.094 0.604 0.635; C 1.554 -0.217 1.645; C 0.407 0.445 2.186; C 0.264 1.679 1.510; H 1.455 2.615 -0.124; H 2.965 0.384 0.038; H 1.936 -1.176 1.956; H -0.217 0.083 2.987; H -0.519 2.401 1.679; C -1.895 2.151 -1.152; C -1.936 0.813 -0.439; H -2.905 2.552 -1.292; H -1.441 2.069 -2.142; H -1.324 2.900 -0.599; H -2.527 0.107 -1.023; H -2.433 0.908 0.530; C 0.215 -0.192 -1.828; O 0.358 -0.303 -2.958; C -0.833 -1.652 0.067; O -1.346 -2.674 0.124"}}, {"species": "HF", "name": "hydrogen fluoride", "formula": "HF", "smiles": "F", "spin": "singlet"}, {"species": "RuCpF(CO)2", "name": "dicarbonyl(cyclopentadienyl)fluororuthenium", "formula": "C7H5FO2Ru", "spin": "singlet", "spins_tried": ["singlet", "triplet", "quintet"], "starts_relaxed": {"by the learned potential": 38, "by DFT, until clearly higher": 5}, "in_PBE0-D3(BJ)": {"bonds_to_the_centre": [{"ligand": "Cp", "count": 1, "binds": "by 5 of its 5 possible donor atoms", "distances_Å": {"Ru–C": [2.205, 2.205, 2.252, 2.252, 2.269]}, "sum_of_those_bonds'_orders": 1.34, "ligand's_intrinsic_charge_e": -0.19}, {"ligand": "F", "count": 1, "distances_Å": {"Ru–F": 1.988}, "bond_order": 0.45, "relaxed_force_constant_N_per_m": 262, "ligand's_intrinsic_charge_e": -0.64}, {"ligand": "CO", "count": 2, "distances_Å": {"Ru–C": 1.87}, "bond_order": 1.04, "relaxed_force_constant_N_per_m": 297, "ligand's_intrinsic_charge_e": -0.01}], "angles_degrees": {"C–Ru–C": [91], "C–Ru–Cp": [126], "C–Ru–F": [91, 92], "Cp–Ru–F": [121]}, "centre's_charge_e": {"intrinsic": 0.85, "Bader": 1.03}, "dipole_moment_D": 5.25, "highest_filled_level_eV": -6.7, "orbital_gap_eV": 5.31, "zero_point_energy_kJ_per_mol": 273.7, "entropy_at_298_K_J_per_mol_K": 423, "strongest_harmonic_infrared_bands_[cm⁻¹,km/mol]": [[519, 94], [607, 42], [828, 50], [2097, 927], [2147, 753]], "atoms_Å": "Ru 0.000 0.000 0.000; C -1.122 0.813 -1.775; C 0.285 0.767 -2.048; C 0.935 1.638 -1.142; C -0.064 2.231 -0.300; C -1.314 1.711 -0.703; H -1.893 0.270 -2.297; H 0.764 0.191 -2.824; H 1.994 1.841 -1.109; H 0.105 2.948 0.486; H -2.253 1.893 -0.203; F -1.360 -0.423 1.387; C 1.391 -0.172 1.238; O 2.281 -0.232 1.946; C 0.163 -1.806 -0.459; O 0.289 -2.883 -0.806"}}, {"species": "C2H6", "name": "ethane", "formula": "C2H6", "smiles": "CC", "spin": "singlet"}], "run_times": ["search over shapes, conformers and spins, with the learned potential OrbMol-v2, 4 runs (2 to 22 atoms): 10 to 168 s each on 4 vCPUs (AMD EPYC, Intel Xeon).", "PBE0-D3(BJ) relaxations and vibrations, in the DFT code (22 atoms): 647 s on 16 vCPUs (AMD EPYC).", "single points in four functionals, with PBE0's charges and bond orders, in the DFT code (22 atoms): 121 s on 16 vCPUs (AMD EPYC).", "PBE0-D3(BJ) relaxations and vibrations, in the DFT code, 2 runs (2 to 8 atoms): 4 to 12 s each on 4 vCPUs (AMD EPYC).", "single points in four functionals, with PBE0's charges and bond orders, in the DFT code, 2 runs (2 to 8 atoms): 9 to 19 s each on 4 vCPUs (AMD EPYC).", "PBE0-D3(BJ) relaxations and vibrations, in the DFT code (16 atoms): 694 s on 8 vCPUs (AMD EPYC).", "single points in four functionals, with PBE0's charges and bond orders, in the DFT code (16 atoms): 135 s on 8 vCPUs (AMD EPYC).", "PBE0 single points without and with spin–orbit coupling, in the DFT code, 2 runs (16 to 22 atoms): 13 to 18 s each on 8 vCPUs (AMD EPYC).", "CCSD(T) in a triple-zeta basis, and MP2 in a quadruple-zeta one, in the DFT code (22 atoms): 37 s on one H200.", "PBE0 single points without and with spin–orbit coupling, in the DFT code, 2 runs (2 to 8 atoms): 3 to 5 s each on 4 vCPUs (AMD EPYC).", "CCSD(T) in a triple-zeta basis, and MP2 in a quadruple-zeta one, in the DFT code, 2 runs (2 to 8 atoms): 3 to 8 s each on 4 vCPUs (AMD EPYC).", "CCSD(T) in a triple-zeta basis, and MP2 in a quadruple-zeta one, in the DFT code (16 atoms): 388 s on 32 vCPUs (AMD EPYC).", "search for the saddle point, with the learned potential OrbMol-v2 (24 atoms): 1,215 s on 4 vCPUs (AMD EPYC)."]}